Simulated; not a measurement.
{"formula": "Mg2Nb2O7", "space_group": "C2/m", "property": "dielectric response", "method": {"name": "r²SCAN perturbation theory, at 0 K", "program": "dft", "known_error": "In our tests against measurements, in r²SCAN, electronic permittivities under 5, in transition metals' compounds, were typically 10% off (4 crystals)."}, "notes": ["The indices and the reflectance, at normal incidence, hold well below the gap and above the vibrations, and the polarisability is by Clausius and Mossotti's relation. A single permittivity is a mean over directions, and the single index and the reflectance follow from the mean electronic permittivity. The principal indices are listed lowest first, and the birefringence is their spread.", "Tensors have x along a and y in the plane of a and b, and a Born tensor is that of the atom at its site's listed position, with a row for each direction of the field. An element's sites are numbered in the structure's order.", "The listed frequencies are harmonic, at Γ and transverse, with each degenerate set given once. Stability away from Γ wasn't calculated.", "The remaining notes are on the crystal's structure and ground state.", "In a wide-gap oxide of Ti, V, Nb, Ta, Mo or W, the gap in r²SCAN is typically 0 to 15% below the measured edge of absorption, by our tests."], "caution": "Some of these results are doubtful; see the notes after them.", "structure": {"cell": {"a": 6.596, "b": 8.725, "c": 5.274, "beta": 102.08}, "sites": [["Mg", "4g", 0, 0.3156, 0], ["Nb", "4i", 0.2536, 0, 0.3903], ["O", "2c", 0, 0, 0.5], ["O", "4i", 0.4394, 0, 0.7283], ["O", "8j", 0.2218, 0.1759, 0.1985]], "relaxed_in": "r²SCAN", "starting_structure": "a calculated one from the Alexandria database"}, "values": {"static_permittivity": null, "electronic_permittivity": 3.51, "ionic_permittivity": null, "refractive_index": 1.87, "principal_refractive_indices": [1.819, 1.855, 1.947], "birefringence": 0.128, "reflectance_below_the_gap": 0.093, "electronic_polarisability_Å3_per_formula_unit": 16.2, "static_permittivity_tensor": null, "electronic_permittivity_tensor": [[3.78, 0, -0.07], [0, 3.44, 0], [-0.07, 0, 3.32]], "born_charges_e": [{"site": "Mg", "mean": 2.42, "tensor": [[2.13, 0, -0.08], [0, 2.37, 0], [-0.1, 0, 2.77]]}, {"site": "Nb", "mean": 5.01, "tensor": [[6.52, 0, -0.4], [0, 4.56, 0], [-0.23, 0, 3.94]]}, {"site": "O1", "mean": -2.73, "tensor": [[-6.16, 0, 1.69], [0, -0.79, 0], [1.58, 0, -1.24]]}, {"site": "O2", "mean": -2.15, "tensor": [[-2.69, 0, -0.73], [0, -1.14, 0], [-0.49, 0, -2.62]]}, {"site": "O3", "mean": -1.96, "tensor": [[-1.44, 0.02, 0.18], [0.06, -2.7, 1.21], [0.02, 1.09, -1.74]]}], "infrared_active_frequencies_cm-1": [5, 133, 175, 207, 210, 255, 299, 341, 382, 386, 461, 603, 729, 739, 923], "permittivity_that_each_adds": null, "other_optical_frequencies_cm-1": [32, 148, 190, 235, 257, 260, 320, 332, 351, 376, 419, 454, 688, 835, 884], "highest_polar_longitudinal_frequency_cm-1": 1011}, "ground_state": {"method": "r²SCAN", "program": "dft", "energy_above_hull_meV_per_atom": 65, "magnetic_order": "none"}, "notes_on_the_results": {"notes": ["The static permittivity is too unsure to count as a result. A polar vibration, at 5 cm⁻¹, is too near zero to tell whether the crystal would distort, since for such a vibration a real frequency under 32 cm⁻¹ can't be told from an imaginary one. As calculated, the static permittivity would be 491 along b, and from 9.05 to 29.6 in the plane of a and c, with a mean of 177. The polar vibrations' mean frequency, weighted by what each adds and taken over inverse squares, is only roughly 5 cm⁻¹.", "The lowest optical vibration's kinetic energy is 94% O, and the highest one's 99% O.", "The structure's symmetry forbids piezoelectricity.", "The remaining notes are on the crystal's structure and ground state.", "Another structure of this formula, one built by analogy with a form of Mg₂V₂O₇, in space group P-1, lies 20 meV per atom below the crystal."]}, "run_times": {"this_property": ["r²SCAN DFPT Γ-point phonons, permittivity and Born charges with their ground state (11 atoms, 75 k-points, further k-points of its own for the field's response): 22 s on 16 vCPUs (AMD EPYC)."]}}